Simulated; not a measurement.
{"formula": "AgCu2PS4", "space_group": "I-42m", "property": "refractive index and optical absorption", "method": {"name": "r²SCAN by independent particles, moved to HSE06's gap, without excitons, local fields, phonons or spin–orbit coupling", "program": "dft", "known_error": "In our tests on 54 crystals with direct gaps over 1.2 eV, it missed the refractive index measured below the gap by 3% on average, while Abbe numbers were about a quarter too high, and absorption near the edge was often only half the measured."}, "notes": ["The onsets share the error of HSE06's gap. In our tests on 80 compounds of Cu or Ag, HSE06 missed the measured gap by 0.35 eV on average, and was usually too narrow.", "The remaining notes are on the crystal's structure and ground state.", "r²SCAN puts Cu's and Ag's filled d levels too high, so such a compound's gap is typically 0.6 to 1.1 eV too narrow, and can close."], "values": {"refractive_index_at_long_wavelengths": 2.7, "electronic_permittivity": 7.28, "refractive_index_at_589_nm": 2.94, "refractive_index_at_589_nm_by_polarisation": {"across c": 2.93, "along c": 2.95}, "birefringence_at_long_wavelengths": 0.004, "birefringence_at_589_nm": 0.024, "abbe_number": null, "onset_of_direct_absorption_at_1_per_μm_eV": 2.6, "onset_above_band_gap_eV": 0.06, "onset_of_direct_absorption_at_10_per_μm_eV": 3.06, "direct_absorption_at_589_nm_per_μm": 0, "efficiency_of_an_ideal_solar_cell_0.5_μm_thick_by_direct_absorption_percent": 10.4}, "structure": {"cell": {"a": 5.503, "c": 9.73}, "sites": [["Ag", "2a", 0, 0, 0], ["Cu", "4d", 0, 0.5, 0.25], ["P", "2b", 0, 0, 0.5], ["S", "8i", 0.2139, 0.2139, 0.3722]], "relaxed_in": "r²SCAN", "starting_structure": "a calculated one from the Alexandria database"}, "ground_state": {"method": "r²SCAN", "program": "dft", "energy_above_hull_meV_per_atom": 0, "magnetic_order": "none"}, "notes_on_the_results": {"notes": ["Every transition is moved up by 0.85 eV, which makes the least direct gap 2.55 eV, as in HSE06. That is also its band gap, to within 0.02 eV.", "The transition across r²SCAN's least direct gap, at Γ, is allowed: its Kane energy 2|p|²/m is 1.65 eV, as a mean over polarisations (0.00 across c and 4.9 along c). Another strong transition lies only 0.04 eV higher, and isn't counted.", "The polarisations' onsets lie close together: their spread, from where one reaches 1 per μm to where all do, is 0.05 eV.", "Up to 10 eV, the mean ε₂, smoothed, has peaks of 5.6 at 3.3 eV, 13 at 4.4 eV and 7.5 at 7.1 eV.", "The mean index rises by 0.2958 from 656 to 486 nm, for an Abbe number of 6.6, which doesn't count, since the crystal absorbs at or near those wavelengths.", "Sunlight (AM1.5G) offers 5.7 mA/cm² above the band gap of 2.54 eV, of which a film 500 nm thick on a mirror, with no reflection at its front, absorbs 5.1. With only the radiative loss of a perfect absorber with that gap, a film's efficiency would be 10.4%."]}, "run_times": {"this_property": ["HSE06 single point with band energies (8 atoms, 75 k-points, bands at 3 k-points): 27 s on 16 vCPUs (AMD EPYC).", "r²SCAN single point with independent-particle optics, 2 runs (8 atoms, 5×5×5 k-mesh): 11 s (1 k-point for the optics, 14 empty bands) and 65 s (30 empty bands) on 4 vCPUs (AMD EPYC).", "Together these used 12 vCPU-minutes."]}}